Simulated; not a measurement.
{"formula": "LuNbO4", "space_group": "I4_1/a", "property": "point defect", "of": {"defect": "Mg on Lu's site"}, "method": {"name": "r²SCAN supercell at one k-point, searched from several starting structures in PBEsol, relaxed in VASP, given its energies by single points in our DFT code, corrected for its size, and set against HSE06's band edges", "program": "VASP 6.6.1 for the supercells' structures, with our DFT code for their energies, our DFT code for the band edges and the permittivity, and pydefect 0.10.1 for the correction", "known_error": "Twenty-four acceptors' levels were 0.26 eV from measured ones on average, and mostly too deep; formation energies were 0.5 eV off for Schottky and Frenkel pairs, nearly all in halides, and a like calculation of neutral oxygen vacancies was 0.8 eV off. All those tests but the oxygen vacancies' had VASP's energies for the supercells, and not our DFT code's. The cells weren't relaxed again in our DFT code, which would usually change the energies only slightly."}, "notes": ["Charges from +1 to −1 were calculated, in a supercell of 60 atoms whose images lie 9.8 Å apart. There, at one mean-value k-point, away from Γ, VASP relaxed ten defect structures with PBEsol, and then, with r²SCAN, the best at each charge that the defect held. A relaxation stops, often at its first step in the second functional, once it is predicted to gain under 4 meV more in the first or 8 meV in the second, and that gain is counted. One that runs out of steps may have up to 50 meV left. The size correction (after Kumagai and Oba) uses a static permittivity of 15 to 23 by axis.", "This Mg has no valence electron left to give once the defect's charge is −1, so at +1 the further holes are on the host's atoms. Only the nearest neighbours are listed, so longer bonds may be left out. In such a compound of Nb, HSE06's gap may be too wide as well as too narrow, and the levels' depths err with it. The edges' error also passes into the formation energies of charged states, and of those with a shallow or localised carrier.", "The remaining notes are on the crystal's structure and ground state.", "In a wide-gap oxide of Ti, V, Nb, Ta, Mo or W, the gap in r²SCAN is typically 0 to 15% below the measured edge of absorption, by our tests."], "caution": "Some of these results are doubtful; see the notes after them.", "values": {"host_band_gap_eV": 5.35, "stable_charges": [1, -1], "transition_levels": [{"charges": "+1/-1", "above_valence_band_eV": 1.01, "below_conduction_band_eV": 4.34}], "formation_energy_with_fermi_level_at_valence_band_top_eV": {"+1": null, "-1": 3.29}, "formation_energy_with_fermi_level_in_mid_gap_eV": 0.61, "growth_for_these_energies": {"favours_the_defect": "most", "chemical_potentials_from_elements_at_0_K_eV": {"Mg": -4.93, "Lu": -8.44}, "in_equilibrium_with": ["O₂ gas at 1000 K and 1 bar", "solid Mg₄Nb₂O₉ from the Materials Project", "solid MgNb₂O₆ from the Materials Project"]}}, "structure": {"origin_choice": 2, "cell": {"a": 5.134, "c": 10.816}, "sites": [["Lu", "4a", 0, 0.25, 0.125], ["Nb", "4b", 0, 0.25, 0.625], ["O", "16f", 0.1828, 0.0024, 0.2845]], "relaxed_in": "r²SCAN", "starting_structure": "a guess, made by putting other elements into another crystal's structure, and relaxing or resizing it with learned potentials"}, "ground_state": {"method": "r²SCAN", "program": "our DFT code", "energy_above_hull_meV_per_atom": 0, "magnetic_order": "none"}, "notes_on_the_results": {"notes": ["Aligned by the mean electrostatic potential, HSE06's valence-band top lies 0.72 eV below r²SCAN's, and its conduction-band bottom 0.46 eV above r²SCAN's, whose gap is 4.16 eV with the supercell's settings. Unless it is said below, a deep level stays put while those edges move, so its depth changes by that edge's shift.", "The formation energies and levels are from single points in our DFT code with r²SCAN, at the same k-point, on the structures that VASP relaxed: the perfect cell's and the defect's at charges of +1 and −1, and also as the trapped hole distorts it. The elements' energies are our DFT code's too, as the chemical potentials are. The structures, the spins, the orbitals that decide which states count and the relaxation that follows a capture are VASP's. So are r²SCAN's own gap and band edges above.", "The level (+1/−1) takes more than one electron at once (negative U), and there the charge 0 lies 0.41 eV higher with its hole self-trapped (and its self-interaction taken out).", "At a charge of −1, it has 8 O at 2.22 to 2.42 Å, where Lu had 8 O at 2.29 to 2.34 Å. At a charge of +1, it has 7 O at 2.08 to 2.53 Å, where Lu had 8 O at 2.29 to 2.34 Å (of which 1 O is now 2.75 Å away), and lies 0.4 Å off the site, and one O atom has moved 1.1 Å off its site, and two O have formed a bond of 1.48 Å.", "The following capture's numbers are only for information, and aren't settled, since one of its two states is never stable. At a charge of 0 the defect can capture an electron from the conduction-band bottom, which frees 4.76 eV. The atoms then move, by 3.0 amu^½ Å in mass-weighted distance, and give 1.07 eV to phonons, so the emission peaks at 3.69 eV. Of that relaxation, 0.36 eV is the correction for the cell's size, mostly for the ions' polarisation beyond it. The motion and its forces are only those within the cell. By the forces that set off that motion, the phonons' mean energy is 63 meV, and so the Huang–Rhys factor is 17. That makes the band 0.61 eV wide at half its height in the cold, and 0.67 eV at 300 K. The two states' parabolas cross 3.2 eV up, which is the classical barrier to capture without light. Any error in HSE06's gap passes into these energies. This capture is at the level (0/−1), 0.59 eV above the valence-band top and 4.76 eV below the conduction-band bottom. That isn't among the levels above, since the state at a charge of 0 misses being stable by 0.41 eV where it comes nearest. In that state the hole traps itself. 57% of its orbital is on one O, with 15% on another O nearby. The first O's 2 bonds to Nb, of 1.89 to 2.69 Å, lengthen by 0.15 Å, its bond to Mg, of 2.22 Å, shortens by 0.02 Å, and its bond to Lu, of 2.32 Å, lengthens by 0.08 Å.", "With the Fermi level at the valence-band top, the formation energy is 2.69 eV at a charge of 0. By these runs that charge is never stable.", "O₂ is taken as no richer than at 1000 K and 1 bar, and all else is at 0 K. With the Fermi level less than 2.07 eV below the conduction-band bottom its energy is below zero, so it would form until it had pushed the Fermi level back.", "Another form of this crystal is 2 meV per atom lower, so this one may be unstable to a distortion that this supercell can't hold.", "With two or more holes, this defect may have a lower structure than the search found, since two O atoms can then bond, and not every pair was tried. So the values that this is likeliest to change aren't given, and the others are for the structures that were found."]}, "run_times": {"this_property": ["Our DFT code, r²SCAN single point (12 atoms, 75 k-points): 7 s on 4 vCPUs (AMD EPYC).", "Our DFT code, HSE06 single point with band energies (12 atoms, 32 k-points, bands at 2 k-points): 26 s on 16 vCPUs (AMD EPYC).", "Our DFT code, r²SCAN single point with band energies (12 atoms, 128 k-points, bands at 4 k-points): 8 s on 4 vCPUs (AMD EPYC).", "Our DFT code, r²SCAN DFPT Γ-point phonons, permittivity and Born charges with their ground state (12 atoms, 75 k-points, further k-points of its own for the field's response): 24 s on 16 vCPUs (AMD EPYC).", "pydefect, finite-size charge corrections, 18 runs: 2 to 5 s each on 4 vCPUs (AMD EPYC), summing to 53 s.", "Our DFT code, r²SCAN single point, 4 runs (60 atoms, 1 k-point): from 16 s to 53 s (charged cell) on 4 vCPUs (Intel Xeon), summing to 2.7 min.", "Our DFT code, r²SCAN single point with band energies (12 atoms, 128 k-points, bands at 15 k-points): 6 s on 4 vCPUs (Intel Xeon).", "Its runs, timed or not, include those on the perfect crystal, and any on an element, but not those behind its hull of competing phases."]}}